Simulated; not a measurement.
{"material": "amorphous Ge₀.₉Zr₀.₁O₂ on monolayer MoS₂", "family": "amorphous insulators on monolayer channels", "design": {"channel": "MoS2", "host": "Ge", "guest": "Zr", "share": 0.1, "nitrogen": 0}, "what": "band alignment of amorphous Ge₀.₉Zr₀.₁O₂ and monolayer MoS₂, as the mean of 16 stacks", "method": "A stack is periodic, with one perfect trigonal prismatic sheet of 12 formula units between the two faces of a film of the insulator. The film was melted and quenched alone by the learned potential PET-MAD, with every mass set to 25 u, and four hydrogens on each face, which extra anions balance (two H₂O in an oxide). Restraints kept it within 21 Å, the anions apart, and each hydrogen on an anion near its face. That potential, with D3's dispersion, laid the sheet on the film and set the stack's height. Then r²SCAN+rVV10 relaxed its atoms for up to about eight steps at Γ, and r²SCAN at one other k-point lined up the sheet and the film's middle by the potentials at their atoms. The insulator's edges are medians over 6 cells of the glass alone, which PET-MAD quenched and r²SCAN relaxed. They are from PBE0 with 1/ε∞ of exact exchange, in one snapshot of PET-MAD's zero-point and 300 K vibrations. The sheet is cut from the 2H crystal, as r²SCAN+rVV10 relaxes that. Its edges are the free sheet's in HSE06, each moved as spin–orbit coupling moves r²SCAN's. The code is our DFT code, but for the crystal, the spin–orbit shifts and the glass's ε∞, which are VASP's. The optical permittivity is from r²SCAN in VASP.", "check_against_measurements": {"summary": "This method failed its check, against 20 barriers for holes by photoemission on MoS₂ and WS₂ of one or more layers. A change of insulator was 1.31 eV off (root mean square), where 0.5 was allowed and predicting no change gives 1.28. The values were 1.0 eV off, and the worst, one each of TiO₂ and ZnO, 2.5 eV. Three changes of channel on silica were 0.95 eV off, against 0.57. Six conduction edges by internal photoemission were from 0.4 eV too low to 1.4 eV too high. These figures are from before hydrogen was tethered to the anions in the melt. The channel's gap, which the barrier for electrons subtracts, is unchecked, as are the density, the permittivity and the bonds.", "properties": {}}, "caveats": ["The barriers rest on the dipoles of the film's faces, which the potential and the assumed amount of hydrogen set, and the standard errors leave that out. The potential feels no long-range field, and nothing keeps a film unpolarised. So a stack's barriers are for the film's middle, between faces whose own can differ by 2 eV. An insulator that is grown on a sheet may meet it quite differently, and its screening of the sheet's gap isn't included.", "A stack has a gap if r²SCAN gives it over 0.3 eV at its one k-point. The others are averaged in, and the mean is unsound if they are the majority.", "By our own rule, a cell is partly crystallised if its cations' strongest Bragg peak is over half a perfect crystal's. Glassy ones have 0.15 to 0.4 of it, and some lie between.", "The hybrid's gaps of these glasses can miss those of real films by about 2 eV either way. Silica's is 9.9 eV against a measured 8.9 (Afanas'ev and Stesmans, 2000).", "The quick quench leaves defects in some films, such as molecules of water, or silicon with under four anions."], "percent_of_stacks_with_a_gap": 100.0, "channel_gap_ev": 2.088, "values": {"electron_barrier_ev": 1.04, "hole_barrier_ev": 3.397, "insulator_gap_ev": 6.525, "density_g_cm3": 3.614, "optical_permittivity": 2.65}, "standard_errors_of_sampling": {"electron_barrier_ev": 0.105, "hole_barrier_ev": 0.141, "insulator_gap_ev": 0.143, "density_g_cm3": 0.071, "optical_permittivity": 0.043}, "standard_deviation_between_stacks_ev": 0.355, "with_the_glass_edges_from": {"r2scan": {"electron_barrier_ev": -0.015, "hole_barrier_ev": 1.618}, "hse06": {"electron_barrier_ev": 0.349, "hole_barrier_ev": 2.411}, "dielectric_dependent_pbe0_at_rest": {"electron_barrier_ev": 1.168, "hole_barrier_ev": 3.603}}, "partly_crystallised_but_counted_with_the_rest": {"stacks": "0 of 16", "cells_of_the_glass": "0 of 6"}, "estimate_for_four_sheets": {"how": "No such stack was calculated. Four free sheets' edges are placed by the potentials at their outermost sheet's atoms, in the monolayer's line-up. They are from a 6×6 k-mesh, which can widen the gap by about 0.1 eV.", "electron_barrier_ev": 1.048, "hole_barrier_ev": 3.937, "channel_gap_ev": 1.541}, "definitions": "The barrier for holes is the channel's valence edge less the insulator's, and that for electrons is the insulator's conduction edge less the channel's. By our own rule, the glass's valence edge passes over one filled level for every 20 anions, which in oxides usually puts it 0.2 to 0.7 eV under the highest, and with nitrogen can put it further. Its conduction edge passes over up to as many empty levels that are spread over fewer than ten atoms.", "run_times": ["r²SCAN and HSE06 on the channel in our DFT code, 2 runs (3 to 12 atoms): 8 to 30 s each on 16 vCPUs (AMD EPYC, Intel Xeon).", "melt, quench and vibrations of the glass with PET-MAD, 6 runs (114 atoms): 2,086 to 2,244 s each on 4 vCPUs (AMD EPYC).", "r²SCAN relaxation of the glass in our DFT code, 6 runs (114 atoms): 181 to 609 s each on 16 vCPUs (AMD EPYC, Intel Xeon).", "levels of the glass in our DFT code, once with HSE06 and twice with dielectric-dependent PBE0, 6 runs (114 atoms): 412 to 1,887 s each on 16 vCPUs (AMD EPYC, Intel Xeon).", "melt and quench of the film with PET-MAD, 16 runs (135 atoms): 2,010 to 2,545 s each on 4 vCPUs (AMD EPYC).", "relaxation of the sheet on the film with PET-MAD and D3, 16 runs (171 atoms): 427 to 682 s each on 4 vCPUs (AMD EPYC).", "r²SCAN+rVV10 relaxation of the stack in our DFT code, 16 runs (171 atoms): 68 to 166 s each on 16 vCPUs (AMD EPYC, Intel Xeon)."]}